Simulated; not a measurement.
{"formula": "BaHfSe3", "space_group": "P-1", "property": "electric field gradients and quadrupole couplings", "method": {"name": "r²SCAN+rVV10", "program": "dft", "known_error": "In our tests on 74 crystals, 83 quadrupole couplings of various elements lay typically 10% from the measured ones, and within 25% four times in five, though small ones can be far off."}, "notes": ["The gradients are for atoms at rest. Vzz is the tensor's principal value of largest size. A coupling is the size of eQVzz/h, for the isotope's tabulated quadrupole moment Q (Stone, IAEA, INDC(NDS)-0833, 2021). A site's number counts its element's sites in the structure's order.", "Spin–orbit coupling is left out, which can move the gradients at and beside Hf. In our tests it moved some heavy elements' by next to nothing, and Bi's in Bi₂Se₃ by over half.", "The remaining notes are on the crystal's structure and ground state.", "The ground state's two gaps alone don't show whether spin–orbit coupling has inverted the bands.", "With spin–orbit coupling a gap in r²SCAN+rVV10 is usually too narrow, unless the bands are inverted, so it needn't be nearer the real one than the gap without."], "caution": "The crystal's structure or ground state is in some doubt; see the notes after the results.", "structure": {"cell": {"a": 6.475, "b": 7.171, "c": 7.162, "alpha": 60.03, "beta": 80.44, "gamma": 89.01}, "sites": [["Ba", "2i", 0.2334, 0.6599, 0.6715], ["Hf", "1a", 0, 0, 0], ["Hf", "1d", 0.5, 0, 0], ["Se", "2i", 0.2118, 0.148, 0.1935], ["Se", "2i", 0.2265, 0.6579, 0.1565], ["Se", "2i", 0.3099, 0.188, 0.6546]], "relaxed_in": "r²SCAN+rVV10", "starting_structure": "a calculated one from the Alexandria database"}, "values": {"sites": {"Ba": {"Vzz_1e21_V_per_m2": 4.96, "asymmetry": 0.7, "Vzz_axis": "at 69° to its shortest bond (to Se)", "isotope": "137Ba", "quadrupole_coupling_size_MHz": 28.3, "highest_NQR_line_MHz": 15.3}, "Hf1": {"Vzz_1e21_V_per_m2": -12.3, "asymmetry": 0.44, "isotope": "177Hf", "quadrupole_coupling_size_MHz": 1001, "highest_NQR_line_MHz": 210}, "Hf2": {"Vzz_1e21_V_per_m2": -12.9, "asymmetry": 0.54, "isotope": "177Hf", "quadrupole_coupling_size_MHz": 1055, "highest_NQR_line_MHz": 219}, "Se1": {"Vzz_1e21_V_per_m2": -3.73, "asymmetry": 0.59}, "Se2": {"Vzz_1e21_V_per_m2": -4.27, "asymmetry": 0.76}, "Se3": {"Vzz_1e21_V_per_m2": -2.78, "asymmetry": 0.48}}}, "ground_state": {"method": "r²SCAN+rVV10", "program": "dft", "energy_above_hull_meV_per_atom": 43, "magnetic_order": "none"}, "notes_on_the_results": {"notes": ["The remaining notes are on the crystal's structure and ground state.", "The crystal lies 43 meV per atom above another structure of this formula, one from our own calculations in space group Pnma.", "In r²SCAN+rVV10, a gap as narrow as this crystal's is often half the real one, or less."]}, "run_times": {"this_property": ["r²SCAN+rVV10 single point with electric field gradients (10 atoms, 150 k-points): 15 s on 16 vCPUs (AMD EPYC)."]}}